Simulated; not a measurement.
{"formula": "Ni2SnAs", "space_group": "Pmmn", "property": "Mössbauer parameters", "of": {"nucleus": "119Sn"}, "method": {"name": "r²SCAN", "program": "dft", "known_error": "In our tests its isomer shifts missed 27 measured ones by 0.12 mm/s on average, and its splittings were typically a quarter off, and too large for tin(II)."}, "notes": ["The parameters are for atoms at rest. Velocities are for the γ ray of 23.87 keV. The splitting has the sign of eQVzz, for the excited level's tabulated quadrupole moment Q of −132 mb (Stone, IAEA, INDC(NDS)-0833, 2021).", "The isomer shift is against CaSnO₃ or SnO₂, from the density at the nucleus by a straight line that is fitted to the measured shifts of 27 sites. How well it ranks similar crystals hasn't been tested.", "Spin–orbit coupling is left out, which can move the gradients at and beside Sn. In our tests it moved some heavy elements' by next to nothing, and Bi's in Bi₂Se₃ by over half."], "values": {"sites": {"Sn": {"isomer_shift_mm_per_s": 1.87, "quadrupole_splitting_mm_per_s": -0.68, "Vzz_1e21_V_per_m2": 8.04, "asymmetry": 0.32, "Vzz_axis": "along b"}}}, "structure": {"origin_choice": 2, "cell": {"a": 3.749, "b": 5.052, "c": 6.507}, "sites": [["Ni", "4e", 0.25, 0.0033, 0.2199], ["Sn", "2a", 0.25, 0.25, 0.5796], ["As", "2b", 0.25, 0.75, 0.9113]], "relaxed_in": "r²SCAN", "starting_structure": "a guess, made by putting other elements into another crystal's structure, and relaxing or resizing it with learned potentials"}, "ground_state": {"method": "r²SCAN", "program": "dft", "energy_above_hull_meV_per_atom": 0, "magnetic_order": "none"}, "notes_on_the_results": {"notes": ["By Löwdin's projections, Sn's valence shell holds 1.52 s and 2.73 p electrons, of which the p orbital along the axis of Vzz holds 0.85 electrons, and the two across it 0.94 each on average. These counts move charge from anions to cations, so they compare only between sites with like neighbours, and to about 0.03 electron. In our tests an imbalance of under 0.2 electron followed the gradient poorly. In a few test crystals an s electron was worth about +3.6 mm/s of shift, and a p electron −0.4."]}, "run_times": {"this_property": ["r²SCAN single point with electric field gradients, 2 runs (8 atoms): 16 s (1,512 k-points) and 31 s (3,168 k-points) on 16 vCPUs (AMD EPYC).", "r²SCAN single point (8 atoms, 700 k-points): 40 s on 4 vCPUs (AMD EPYC).", "Together these used 15 vCPU-minutes."]}}